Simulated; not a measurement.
{"formula": "V5Si3", "space_group": "P6_3/mcm", "property": "dilute substitutional solute", "of": {"solute": "Te"}, "method": {"name": "r²SCAN supercell, relaxed in a fixed cell and corrected for its strain", "program": "dft", "known_error": "In pure non-magnetic metals, plain r²SCAN missed 22 measured heats of solution by 0.13 eV on average and up to 0.5, 32 changes of volume by 0.6 Å³ and up to 3.8, with transition metals' the worst, and 18 bindings with a vacancy by 0.07 eV and up to 0.2, and all three heats at saturation were 0.3 to 0.7 eV too high; no compound was checked; no magnet was checked in this functional."}, "notes": ["One atom of Te took the place of one of Si or V in a ferrimagnetic supercell of 96 atoms that repeats every 9.6 Å, and the atoms were relaxed in the fixed cell. Each of three unlike sites was calculated.", "An element's sites are numbered in the order in which the structure lists them.", "The remaining notes are on the crystal's structure and ground state.", "A real form can lie above another if it is made at high pressure or temperature. DFT can also misrank two forms, as r²SCAN puts rutile above anatase, and hcp Co above bcc.", "r²SCAN can give a metal moments that are too large, or that the real one lacks, and can choose the wrong order."], "caution": "The crystal's structure or ground state is in some doubt; see the notes after the results.", "values": {"replaces": "Si", "heat_of_solution_from_its_element_eV": 1.4, "chemical_potential_of_the_replaced_atom_for_that_heat_from_its_element_eV": -0.92, "heat_of_solution_at_saturation_eV": null, "change_of_volume_Å3_per_solute_atom": 8.9}, "structure": {"cell": {"a": 7.106, "c": 4.802}, "sites": [["V", "4d", "1/3", "2/3", 0], ["V", "6g", 0.2463, 0, 0.25], ["Si", "6g", 0.6047, 0, 0.25]], "relaxed_in": "r²SCAN", "starting_structure": "a calculated one from the Materials Project"}, "ground_state": {"method": "r²SCAN", "program": "dft", "energy_above_hull_meV_per_atom": 45, "magnetic_order": "ferrimagnetic", "kind_of_order_is_decided_in_this_method": false}, "notes_on_the_results": {"notes": ["With the Te on V2, a check fails. It changes the moments of atoms over 5.2 Å away by up to 0.4 μB, so the supercell has left the crystal's magnetic state. So any figure below for the heat at saturation is only as calculated, and doesn't count as a value.", "Its heat of solution on Si is 1.40 eV, counted from trigonal Te (space group P3_121). That is for the growth of the host that favours the solute most, with a chemical potential, counted from the element at 0 K, of −0.92 eV for Si, in equilibrium with solid V₃Si from the Materials Project. The heat would be 2.51 eV on V2 and 5.12 eV on V1, in the growth that favours each. So those differences needn't be site preferences. The Te prefers the site of Si to that of V2 by 1.34 eV where the host is grown poorest in Si, and the site of Si to that of V2 by 0.73 eV where it is poorest in V. At saturation the heat on Si is 2.30 eV, with chemical potentials, counted from the elements at 0 K, of −0.90 eV for Te and −0.92 eV for Si, in equilibrium with solid V₃Si from the Materials Project and solid VTe from the Materials Project. The higher the heat at saturation, the less dissolves.", "With the Te on Si, relaxing moves the nearest atoms: 9 V by 0.10 Å outwards on average; 2 Si by 0.08 Å outwards. The Te ends 0.09 Å off the site, and as nearest neighbours has 9 V at 2.55 to 2.74 Å and 2 Si at 2.95 Å. By the cell's stress and the host's bulk modulus, each atom of Te would swell the crystal by 8.9 Å³, or 68% of a mean atom's volume. For the fixed cell's strain, 0.02 eV has been taken off its energy there. For a large misfit, larger cells changed the heats by up to 0.2 eV in our three tests, and may change them by more. The Te has next to no moment. It changes the crystal's net moment by −0.59 μB.", "On V1 the Te would change the volume by +10.5 Å³, and has 2 V at 2.40 Å and 6 Si at 2.67 Å.", "No site between the atoms was calculated. Each cell was relaxed again after the Te had been pushed 0.3 Å off its place, so that no symmetry could hold it. That gained no more than 0.02 eV. A lower form may still have been missed. Zero-point motion and the entropy of vibrations are left out.", "The remaining notes are on the crystal's structure and ground state.", "The crystal lies 45 meV per atom above another structure of this formula, a measured one (COD 1539602) in space group I4/mcm.", "The magnetic order is undecided, since the lowest states are too close to rank with confidence."]}, "run_times": {"this_property": ["Choice of a supercell: 2 s on 16 vCPUs (AMD EPYC).", "r²SCAN single point (16 atoms, 900 k-points, spin-polarised): 22 s on 16 vCPUs (AMD EPYC).", "r²SCAN single point, 5 runs (spin-polarised): from 17 s (16 atoms, 900 k-points) to 9.7 min (96 atoms, 150 k-points) on 16 vCPUs (AMD EPYC), summing to 26 min.", "r²SCAN relaxation in a fixed cell, 9 runs (96 atoms, 3×3×3 k-mesh, spin-polarised): from 2.3 min (5 steps) to 40 min (12 steps) on 16 vCPUs (AMD EPYC), summing to 82 min.", "Together these used 29 vCPU-hours.", "Its runs, timed or not, include those on the perfect crystal, but not any shared ones behind its elements' energies and its competing phases."]}}